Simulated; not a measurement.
{"formula": "CaMg2Sb2", "space_group": "P-3m1", "property": "orbital make-up of the electronic states", "method": {"name": "r²SCAN+rVV10, with Löwdin's projections of the states", "program": "our DFT code", "known_error": "In our tests on 61 crystals, our DFT code and VASP agreed within 0.05 eV on a centre and 1 point on a share nine times in ten, but another choice of orbitals often changes a share by 10 to 60% of itself, and typically moves a centre by 0.1 eV, or by 0.3 for an early metal's d and 0.7 for a metal's p."}, "notes": ["Our DFT code projects the states on free atoms' orbitals, made orthogonal by Löwdin's method, and our own script averages over energy, so counts and shares are approximate.", "A shell's centre is the mean energy of the middle 80% of its filled states, over all its element's atoms, and its marks are the means around their 10% and 90% points. Its count includes its share of the bonds, so a formally empty shell has one too.", "Energies are from the valence-band top, and states are counted down to −17 eV. A shell may have gaps between its marks, so its centre is a mean and needn't be a level. Weight in a distant band can pull a mark far out, and the centre too.", "The shares of the highest filled and the lowest empty state are means over any states that are degenerate with them. Those within 0.3 eV can differ, since a flatter band nearby can outweigh that state.", "The empty d shell of Ca is projected on for the shares, and not for the counts.", "The d shell of Ca is wide enough to take in part of the neighbours' states, so its weight in the filled states can be too high.", "These states are calculated without spin–orbit coupling, which would split Sb 5p.", "The remaining notes are on the crystal's structure and ground state.", "Without spin–orbit coupling, a narrow gap in r²SCAN+rVV10 of a compound of Sb, Te, Hg or Tl can be too wide as well as too narrow.", "With spin–orbit coupling a gap in r²SCAN+rVV10 is usually too narrow, so it needn't be nearer the real one than the gap without."], "caution": "Some of these results are doubtful; see the notes after them.", "structure": {"cell": {"a": 4.648, "c": 7.523}, "sites": [["Ca", "1a", 0, 0, 0], ["Mg", "2d", "1/3", "2/3", 0.3687], ["Sb", "2d", "1/3", "2/3", 0.7549]], "relaxed_in": "r²SCAN+rVV10", "starting_structure": "a measured one from the Crystallography Open Database"}, "values": {"filled_shells": {"Sb 5s": {"electrons_per_atom": 1.8, "centre_eV": -9.06, "lower_mark_eV": -9.6, "upper_mark_eV": -7.2}, "Sb 5p": {"electrons_per_atom": 5.0, "centre_eV": -2.1, "lower_mark_eV": -3.8, "upper_mark_eV": -0.9}}, "shares_within_0.3_eV_of_the_valence_band_top_percent": {"Sb 5p": 94, "Ca 3d": 3, "the rest": 3}, "shares_within_0.3_eV_of_the_conduction_band_bottom_percent": {"Ca 3d": 47, "Sb 5p": 6, "Sb 5s": 1, "the rest": 46}, "shares_of_the_highest_filled_state_percent": {"Sb 5p": 98, "the rest": 2}, "shares_of_the_lowest_empty_state_percent": {"Ca 3d": 46, "Sb 5p": 4, "Sb 5s": 1, "the rest": 49}}, "ground_state": {"method": "r²SCAN+rVV10", "program": "our DFT code", "energy_above_hull_meV_per_atom": 0, "magnetic_order": "none"}, "notes_on_the_results": {"notes": ["The rest of the states lies in shells that aren't named, such as most elements' outer s, or in no orbital, as between the atoms. At the conduction-band bottom it is so large that the named shells are a poor description. Most metals' empty p shells aren't projected on, so their neighbours' counts and shares take in part of that weight."]}, "run_times": {"this_property": ["Our DFT code, r²SCAN+rVV10 single point with density of states, 2 runs (5 atoms, 144 k-points, 1,568-point k-mesh for the density of states): 5 to 10 s each on 16 vCPUs (AMD EPYC).", "Of these, the runs added for the analysis of the shells used 80 vCPU-seconds.", "Of these, the runs added for the analysis of the band edges used 2.7 vCPU-minutes."]}}